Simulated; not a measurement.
{"formula": "MnGa2MoO6", "space_group": "C2/c", "property": "electric field gradients and quadrupole couplings", "method": {"name": "r²SCAN+U (U = 1.7 eV on Mn and 2.7 eV on Mo)", "program": "dft", "known_error": "In our tests on 74 crystals, none a known magnet or with a U, 83 quadrupole couplings lay typically 10% from the measured ones, but small ones can be far off, and in four salts with nearly degenerate d orbitals Fe's Mössbauer splittings were mostly 1.6 to 3 times too large."}, "notes": ["The gradients are for atoms at rest. Vzz is the tensor's principal value of largest size. A coupling is the size of eQVzz/h, for the isotope's tabulated quadrupole moment Q (Stone, IAEA, INDC(NDS)-0833, 2021). A site's number counts its element's sites in the structure's order.", "The gradients are those of the magnetic state, whose order, uneven filling of the orbitals or slight distortion can give a site a gradient or an asymmetry that the structure's symmetry forbids. Where it makes a site's atoms differ, the largest is given. An NQR line leaves out the hyperfine field of that order, which would split it.", "The remaining notes are on the crystal's structure and ground state.", "The gap in r²SCAN+U may be too narrow, but a U on Mo or W can also open a gap in a crystal that is really a metal.", "r²SCAN+U can choose the wrong magnetic order, or give one to a crystal that really has none."], "caution": "The crystal's structure or ground state is in some doubt; see the notes after the results.", "structure": {"cell": {"a": 9.718, "b": 9.221, "c": 5.307, "beta": 99.38}, "sites": [["Mn", "4e", 0, 0.086, 0.25], ["Ga", "8f", 0.1902, 0.407, 0.3017], ["Mo", "4e", 0, 0.7288, 0.25], ["O", "8f", 0.1081, 0.2613, 0.0984], ["O", "8f", 0.118, 0.1021, 0.6354], ["O", "8f", 0.1359, 0.4219, 0.623]], "relaxed_in": "r²SCAN+U (U = 1.7 eV on Mn and 2.7 eV on Mo)", "starting_structure": "a calculated one from the Alexandria database"}, "values": {"sites": {"Mn": {"Vzz_1e21_V_per_m2": 2.26, "asymmetry": 0.77, "isotope": "55Mn", "quadrupole_coupling_size_MHz": 18.0, "highest_NQR_line_MHz": 4.95}, "Ga": {"Vzz_1e21_V_per_m2": -4.21, "asymmetry": 0.57, "Vzz_axis": "at 30° to its shortest bond (to O)", "isotope": "69Ga", "quadrupole_coupling_size_MHz": 17.4, "highest_NQR_line_MHz": 9.17}, "Mo": {"Vzz_1e21_V_per_m2": 15.0, "asymmetry": 0.31, "isotope": "95Mo", "quadrupole_coupling_size_MHz": 7.97, "highest_NQR_line_MHz": 2.35}, "O1": {"Vzz_1e21_V_per_m2": 5.91, "asymmetry": 0.53, "isotope": "17O", "quadrupole_coupling_size_MHz": 3.66, "highest_NQR_line_MHz": 1.05}, "O2": {"Vzz_1e21_V_per_m2": 5.67, "asymmetry": 0.7, "isotope": "17O", "quadrupole_coupling_size_MHz": 3.51, "highest_NQR_line_MHz": 0.975}, "O3": {"Vzz_1e21_V_per_m2": -9.14, "asymmetry": 0.27, "isotope": "17O", "quadrupole_coupling_size_MHz": 5.66, "highest_NQR_line_MHz": 1.67}}}, "ground_state": {"method": "r²SCAN+U", "program": "dft", "energy_above_hull_meV_per_atom": 56, "magnetic_order": "antiferromagnetic"}, "notes_on_the_results": {"notes": ["By Löwdin's projections, Ga's p orbital along the axis of Vzz holds 0.44 electrons, and the two across it 0.42 each on average. These counts move charge from anions to cations, so they compare only between sites with like neighbours, and to about 0.03 electron. In our tests an imbalance of under 0.2 electron followed the gradient poorly.", "The remaining notes are on the crystal's structure and ground state.", "In rougher runs, whose k-points may differ, another magnetic order has nearly the lowest one's energy, and a gap in r²SCAN+U that is about 0.4 eV narrower.", "The electrons with a U may settle in several states, and this is the lowest that a search found in this cell."]}, "run_times": {"this_property": ["r²SCAN+U single point with electric field gradients (20 atoms, 180 k-points, spin-polarised): 55 s on 16 vCPUs (AMD EPYC).", "r²SCAN+U single point (20 atoms, 180 k-points, spin-polarised): 55 s on 16 vCPUs (AMD EPYC).", "Together these used 29 vCPU-minutes."]}}